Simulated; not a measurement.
{"formula": "CaYPdZn", "space_group": "Amm2", "property": "relaxed structure and formation energy", "method": {"name": "r²SCAN", "program": "dft", "known_error": "On alloys and other crystals with few anions or none in our tests, it missed measured formation enthalpies by 0.05 eV per atom and volumes by 1.5% on average. Its competing phases and elements may have used any of our builds. Put on one zero, their energies agreed within 0.13 meV per atom in nine of ten, but about one magnetic run in fifty ended in another state."}, "notes": ["A learned potential took the relaxation's first steps, and DFT finished it. No distortion of lower symmetry was looked for, except any that an order of spins or orbitals brings, so the crystal may be unstable against one.", "The hull is built from a list of measured and predicted phases of these elements, in the same method. Most of those were relaxed by a learned potential and then loosely by DFT, which in a few left the potential's cell as it was.", "In our tests the cohesive energies of 22 transition metals missed by 0.4 eV per atom on average, and a compound carries its elements' errors in proportion.", "The states at the Fermi level are averaged over about 0.1 eV.", "Our list of phases has no other structure of this formula, so none was compared."], "structure": {"cell": {"a": 4.268, "b": 3.933, "c": 11.28}, "sites": [["Ca", "2a", 0, 0, 0], ["Y", "2b", 0.5, 0, 0.2855], ["Pd", "2a", 0, 0, 0.7203], ["Zn", "2b", 0.5, 0, 0.5774]], "relaxed_in": "r²SCAN", "before_relaxation": {"source": "a calculated one from the Alexandria database", "space_group": "Amm2", "cell": {"a": 4.359, "b": 3.922, "c": 11.195}, "sites": [["Ca", "2a", 0, 0, 0], ["Y", "2b", 0.5, 0, 0.286], ["Pd", "2a", 0, 0, 0.7206], ["Zn", "2b", 0.5, 0, 0.575]]}}, "values": {"formation_energy_eV_per_atom": -0.556, "energy_above_hull_meV_per_atom": 48, "cohesive_energy_eV_per_atom": 3.5, "band_gap_eV": 0.0, "states_at_fermi_level_per_eV_per_atom": 0.65, "unenhanced_sommerfeld_coefficient_mJ_per_K2_per_mol_of_atoms": 1.53, "density_g_per_cm3": 5.28, "volume_Å3_per_atom": 23.67, "magnetic_order": "none", "dimensions_of_bonding": 3, "is_polar": true, "nearest_neighbours_Å": {"Pd–Zn": 2.67, "Y–Pd": 2.99, "Ca–Zn": 3.03}, "neighbours": {"Ca": "4 Zn at 3.03 Å, 3 Pd (1 at 3.16 and 2 at 3.17 Å) and 6 Y (4 at 3.78 and 2 at 3.86 Å)", "Y": "4 Pd at 2.99 Å, 3 Zn (2 at 3.06 and 1 at 3.29 Å) and 6 Ca (4 at 3.78 and 2 at 3.86 Å)", "Pd": "2 Zn at 2.67 Å (106° apart), 4 Y at 2.99 Å and 3 Ca (1 at 3.16 and 2 at 3.17 Å)", "Zn": "2 Pd at 2.67 Å (106° apart), 4 Ca at 3.03 Å and 3 Y (2 at 3.06 and 1 at 3.29 Å)"}, "shortest_distances_of_other_pairs_Å": {"Ca–Ca": 3.93, "Y–Y": 3.93, "Pd–Pd": 3.93, "Zn–Zn": 3.93}, "lowest_mixture_of_other_formulas": [{"formula": "YZn2", "space_group": "Imma", "share_of_atoms": 0.333, "formation_energy_eV_per_atom": -0.453, "structure_is_by_analogy": true}, {"formula": "Ca5Pd2", "space_group": "C2/c", "share_of_atoms": 0.292, "formation_energy_eV_per_atom": -0.484, "structure_is_from": "the Materials Project"}, {"formula": "YPd", "space_group": "Cmcm", "share_of_atoms": 0.278, "formation_energy_eV_per_atom": -0.921, "structure_is_from": "the Materials Project"}, {"formula": "Ca3Pd2Zn2", "space_group": "Pbcm", "share_of_atoms": 0.097, "formation_energy_eV_per_atom": -0.583, "structure_is_by_analogy": true}], "energy_above_that_mixture_meV_per_atom": 48}, "notes_on_the_results": {"notes": ["The formation energy is relative to fcc Ca, hcp Y (ferromagnetic in r²SCAN, unlike the real metal; the moments lower that metal by about 40 meV per Y atom), fcc Pd (ferromagnetic in r²SCAN, unlike the real metal; the moments lower that metal by about 10 meV per Pd atom) and hcp Zn.", "No lower state came from starting with parallel or opposed spins."]}, "run_times": {"relaxation_and_ground_state": ["The learned potential PET-MAD, first guess at the structure, which DFT may not use (4 atoms): 12 s on 4 vCPUs (AMD EPYC).", "r²SCAN single point, 10 runs: from 7 s (4 atoms, 384 k-points, light settings) to 59 s (8 atoms, 192 k-points, spin-polarised, light settings) on 4 vCPUs (AMD EPYC), summing to 3.7 min.", "r²SCAN relaxation (4 atoms, 420 k-points, 6 steps): 24 s on 4 vCPUs (AMD EPYC).", "r²SCAN relaxation (4 atoms, 2,112 k-points, 6 steps): 24 s on 16 vCPUs (AMD EPYC).", "r²SCAN single point with band energies (4 atoms, 480 k-points, bands at 358 k-points): 17 s on 4 vCPUs (AMD EPYC).", "Together these used 25 vCPU-minutes."]}}